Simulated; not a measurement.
{"formula": "Rb3La2AcSe6", "space_group": "C2/m", "property": "spin–orbit splittings at the band edges", "method": {"name": "r²SCAN with spin–orbit coupling", "program": "dft", "known_error": "In our tests on 11 semiconductors with no atom heavier than tellurium, r²SCAN's split-off energies were typically 5% under the measured ones (in Carrier and Wei, arXiv:cond-mat/0403409), while its gaps are usually too narrow, and its spin splittings have had only one test against measurement (Sakano et al., arXiv:1205.3005)."}, "notes": ["The bands, and so the gap, were made self-consistent with spin–orbit coupling, with no atom moved.", "The crystal has an inversion, which with time reversal keeps every level twofold, so no band's spins are split.", "Coordinates of k are in the reciprocal axes of the conventional cell.", "The remaining notes are on the crystal's structure and ground state.", "The gap in r²SCAN+rVV10 is typically 20 to 30% too narrow, by our tests.", "With spin–orbit coupling a gap in r²SCAN+rVV10 is usually too narrow, so it needn't be nearer the real one than the gap without."], "caution": "Some of these results are doubtful; see the notes after them.", "values": {"r²SCAN_gap_without_the_coupling_eV": 2.7, "r²SCAN_gap_with_the_coupling_eV": 2.57, "valence_top_at": "Γ", "conduction_bottom_at": "zone-boundary point k = (0, 1, 0)", "valence_spin_splitting_meV": 0, "valence_spin_splitting_coefficient_α_eV_Å": 0, "conduction_spin_splitting_meV": 0, "conduction_spin_splitting_coefficient_α_eV_Å": 0}, "structure": {"cell": {"a": 7.771, "b": 13.461, "c": 8.305, "beta": 108.19}, "sites": [["Rb", "2a", 0, 0, 0], ["Rb", "4g", 0, 0.3343, 0], ["La", "4h", 0, 0.1667, 0.5], ["Ac", "2d", 0, 0.5, 0.5], ["Se", "4i", 0.2284, 0, 0.7068], ["Se", "8j", 0.2393, 0.3297, 0.7069]], "relaxed_in": "r²SCAN+rVV10", "starting_structure": "a calculated one from the Alexandria database"}, "ground_state": {"method": "r²SCAN+rVV10", "program": "dft", "energy_above_hull_meV_per_atom": 2, "magnetic_order": "none"}, "notes_on_the_results": {"notes": ["Without the coupling, the valence edge at Γ has three levels within 173 meV. With it, the second pair of levels there lies 127 meV lower than the first, and the third 441 meV lower. The closest fit to one threefold level has a split-off energy of 347 meV. That doesn't count as a value, since without the coupling another level lies only 211 meV beyond them, and may be among those pairs.", "Without the coupling, the conduction edge isn't a threefold level that lies clear of the other bands, so it gets no split-off energy."]}, "run_times": {"this_property": ["r²SCAN single point, 2 runs (12 atoms): 27 s (3×3×3 k-mesh) and 69 s (100 k-points) on 4 vCPUs (Intel Xeon).", "r²SCAN single point with band energies, 3 runs (12 atoms, 3×3×3 k-mesh): from 14 s (bands at 45 k-points) to 28 s (bands at 81 k-points) on 16 vCPUs (Intel Xeon), summing to 63 s.", "r²SCAN+SOC single point with band energies (12 atoms, 3×3×3 k-mesh, with a search for the band edges over many further k-points): 15 min on 16 vCPUs (Intel Xeon).", "Together these used 4.3 vCPU-hours."]}}